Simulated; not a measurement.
{"formula": "CeNiRuGe2", "space_group": "P4/nmm", "property": "electric field gradients and quadrupole couplings", "method": {"name": "r²SCAN", "program": "our DFT code", "known_error": "In our tests on 74 crystals, none a known magnet or with a U, 83 quadrupole couplings lay typically 10% from the measured ones, but small ones can be far off, and in four salts with nearly degenerate d orbitals Fe's Mössbauer splittings were mostly 1.6 to 3 times too large."}, "notes": ["The gradients are for atoms at rest. Vzz is the tensor's principal value of largest size. A coupling is the size of eQVzz/h, for the isotope's tabulated quadrupole moment Q (Stone, IAEA, INDC(NDS)-0833, 2021). A site's number counts its element's sites in the structure's order.", "Spin–orbit coupling is left out, which can move the gradients at and beside Ce. In our tests it moved some heavy elements' by next to nothing, and Bi's in Bi₂Se₃ by over half.", "The gradient at Ni is less sure than the known error says. In our repeats of gradients over 0.3 × 10²¹ V/m² that passed our other checks, our DFT code's and VASP's sizes differed by over a quarter at 17 of 48 sites of Ni and 12 of 44 of Ir, against 4% of all others.", "The gradients are those of the magnetic state, whose order, uneven filling of the orbitals or slight distortion can give a site a gradient or an asymmetry that the structure's symmetry forbids. Where it makes a site's atoms differ, the largest is given. An NQR line leaves out the hyperfine field of that order, which would split it.", "The remaining notes are on the crystal's structure and ground state.", "r²SCAN leaves the 4f electron of trivalent Ce at the Fermi level, which can make an insulator a metal. A partly filled 4f shell has several states in r²SCAN, and a calculation can end in one that is up to 0.1 eV per atom above the lowest.", "r²SCAN can give a metal moments that are too large, or that the real one lacks, and can choose the wrong order."], "caution": "Some of these results are doubtful; see the notes after them.", "values": {"sites": {"Ce": {"Vzz_1e21_V_per_m2": null}, "Ni": {"Vzz_1e21_V_per_m2": -2.24, "asymmetry": 0.0, "isotope": "61Ni", "quadrupole_coupling_size_MHz": 8.76, "highest_NQR_line_MHz": 4.38}, "Ru": {"Vzz_1e21_V_per_m2": 8.31, "asymmetry": 0.0, "isotope": "101Ru", "quadrupole_coupling_size_MHz": 92.5, "highest_NQR_line_MHz": 27.7}, "Ge1": {"Vzz_1e21_V_per_m2": -9.05, "asymmetry": 0.0, "Vzz_axis": "along c", "isotope": "73Ge", "quadrupole_coupling_size_MHz": 42.9, "highest_NQR_line_MHz": 7.15}, "Ge2": {"Vzz_1e21_V_per_m2": -1.02, "asymmetry": 0.0, "Vzz_axis": "along c (towards a neighbouring Ni)", "isotope": "73Ge", "quadrupole_coupling_size_MHz": 4.84, "highest_NQR_line_MHz": 0.807}}}, "structure": {"origin_choice": 2, "cell": {"a": 4.255, "c": 9.467}, "sites": [["Ce", "2c", 0.25, 0.25, 0.25], ["Ni", "2c", 0.25, 0.25, 0.6173], ["Ru", "2a", 0.75, 0.25, 0], ["Ge", "2b", 0.75, 0.25, 0.5], ["Ge", "2c", 0.25, 0.25, 0.8692]], "relaxed_in": "r²SCAN", "starting_structure": "a guess, made by putting other elements into another crystal's structure, and relaxing or resizing it with learned potentials"}, "ground_state": {"method": "r²SCAN", "program": "our DFT code", "energy_above_hull_meV_per_atom": 2, "magnetic_order": "antiferromagnetic"}, "notes_on_the_results": {"notes": ["In 10²¹ V/m², Vzz comes out as −3.98 (asymmetry 0.00) at Ce. That isn't given as a value, since the f shell may be partly filled, and this calculation can't be relied on for which of its orbitals are filled.", "By Löwdin's projections, Ge1's p orbital along the axis of Vzz holds 1.10 electrons, and the two across it 0.93 each on average; Ge2's p orbital along the axis of Vzz holds 1.02 electrons, and the two across it 0.96 each on average. These counts move charge from anions to cations, so they compare only between sites with like neighbours, and to about 0.03 electron. In our tests an imbalance of under 0.2 electron followed the gradient poorly.", "At Ni and Ru, a coarser mesh of k-points may change the gradient by up to a quarter, or by 0.04 × 10²¹ V/m² where it is small."]}, "run_times": {"this_property": ["Our DFT code, r²SCAN single point with electric field gradients, 2 runs (20 atoms, spin-polarised): 46 s (256 k-points) and 2.0 min (576 k-points) on 16 vCPUs (AMD EPYC).", "Our DFT code, r²SCAN single point (20 atoms, 256 k-points, spin-polarised): 92 s on 16 vCPUs (Intel Xeon).", "Together these used 70 vCPU-minutes."]}}